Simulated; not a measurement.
{"material": "A free film of polar orthorhombic (Pca2₁) Hf0.5Zr0.5O2 with (101) faces, 4 layers of cations thick, at its crystal's own lattice, with 3 × (H2O taken up) on each face of the cell, with 1 × (H⁺ taken off on the polarisation's positive face and H⁺ added on its negative one) in the cell", "series": ["A free film of polar orthorhombic (Pca2₁) Hf0.5Zr0.5O2 with (101) faces, at its crystal's own lattice, with 3 × (H2O taken up) on each face of the cell, with 1 × (H⁺ taken off on the polarisation's positive face and H⁺ added on its negative one) in the cell. What changes is the thickness.", "A free film of a compound in the phase polar orthorhombic (Pca2₁) with (101) faces, 4 layers of cations thick, at its crystal's own lattice, with 3 × (H2O taken up) on each face of the cell, with 1 × (H⁺ taken off on the polarisation's positive face and H⁺ added on its negative one) in the cell. What changes is the compound."], "method": "Plane-wave PAW DFT in VASP 6.6.1, with static nuclei and a 600 eV cutoff, on a neutral periodic film of Zr4Hf4O22H12 with 14 Å of vacuum and a dipole correction. It was cut from the crystal's r²SCAN+rVV10 structure (indexed on a cell of 5.248, 5.039 and 5.061 Å at 90.0°, 90.2° and 90.0°), with a face of 5.039 × 7.304 Å at 90.0°. Hf and Zr fill alternate planes, which cross the film. Energies are on a 2×1 k-mesh that is shifted off Γ. Levels are on a 2×2 one with Γ, which can miss a band's edge, and so are HSE06's energies, as differences from r²SCAN+rVV10's. One-shot HSE06 is HSE06's energy and levels on r²SCAN+rVV10's orbitals, without self-consistency. There is no vibrational energy, substrate or electrode. The learned potential PET-MAD, with an electrostatic term of ours, relaxed 1369 arrangements of a face on 1 cut of the crystal, with the inside held, and then 48 whole films. It also relaxed 3 starts made from the forms that like films take at another thickness or strain, in a smaller cell or in a like compound, or from its own with Hf and Zr exchanged. With steps from PET-MAD, r²SCAN+rVV10 relaxed 6 structures, and this is the lowest that keeps the phase. The others ended +0.00, +0.02, +0.03, +0.03 and +0.05 eV from it. No larger cell was searched, and no other phase unless this film or a like one fell into it. Every atom was free, with no symmetry. The other functionals' values are single points on that structure and on its crystal's. By our own marks, a film keeps its phase if at most a twentieth of its middle layers' bonds break, as few are new, and as vectors they lie within 0.35 Å of the crystal's on average. A bond that moves by over 1.2 Å counts as broken.", "known_errors": ["We have no measured energy for this sort of ending.", "The crystals' ionisation energies in HSE06, one-shot or self-consistent, against 9 from photoemission on oxides and GaN: 7% off on average (our mark is 10%), and 3 are too large in size; the changes between them are 71% off (mark 50%), and 24 of 27 go the right way. This missed our marks.", "A search with twice the effort, from another seed, found a lower form, by over 0.02 J/m², in 3 of 34 films with an ending or moved ions that keep their phase. The largest gain was 0.09 J/m², or 8% of their mean surface energy.", "The records give the forms so found, but a film with no such start may have missed as much.", "With hydrogen on the faces, the levels depend on which of several nearly tied arrangements is lowest. In 33 of our first 94 watered films with several forms, those within 0.1 eV of each other differed by over 0.5 eV in the vacuum's step, and by up to 1.9 eV, or 30% of an ionisation energy.", "In PBEsol, Quantum ESPRESSO's energies for each area differ from VASP's by 1.1% on average, in 82 of our bare films.", "On average over the 306 of our bare Hf0.5Zr0.5O2 films that had both, one-shot HSE06 differs from self-consistent HSE06 by 0.2% in the energy for each area, +0.05 eV (+0.6%) in the ionisation energy and +0.13 eV (+2.4%) in the gap."], "doubts": ["Some of these results are doubtful; see the notes after them."], "thickness_at_the_crystal's_density_nm": 0.73, "r²SCAN+rVV10_phase": "Of the 31 bonds that its middle has as cut, it has broken 0, and it has made 0 new. As vectors they lie 0.13 Å from the crystal's. The coordination there is 7.0. So it keeps its phase.", "energies": {"about": "The film's energy over that of its crystal and the gases, for the area of its two faces, so it's their mean. The cell takes up 6 H2O, as free molecules at 0 K.", "surface_energy_J_per_m2": {"r²SCAN+rVV10": -0.106, "r²SCAN": -0.152, "PBEsol": -0.178, "LDA": -0.448, "one-shot HSE06": -0.036, "HSE06": -0.042}, "the_compound's_usual_phase": "monoclinic (P2₁/c)", "the_film's_energy_over_that_phase's_crystal_and_the_gases_meV_per_cation": {"r²SCAN+rVV10": -22.3, "r²SCAN": -32.4, "PBEsol": -46.9, "LDA": -214.0, "one-shot HSE06": 45.6, "HSE06": 42.3}, "its_own_crystal's_part_of_that_meV_per_cation": {"r²SCAN+rVV10": 38.7, "r²SCAN": 54.6, "PBEsol": 55.2, "LDA": 43.3, "one-shot HSE06": 66.1, "HSE06": 66.5}, "coverage": "8.15 × (H2O taken up) per nm²", "energy_of_the_change_from_the_bare_film_eV": {"for": "the whole cell", "r²SCAN+rVV10": -10.013, "r²SCAN": -9.129, "PBEsol": -8.655, "LDA": -10.863, "one-shot HSE06": -7.957, "HSE06": -7.959, "methods_agree_on_the_sign": "yes"}}, "r²SCAN+rVV10_stress": {"about": "The film's stress beyond its crystal's, as the mean of its two faces. It's positive where a face would shrink, and x is along the cell's first axis.", "surface_stress_N_per_m": {"xx": -0.17, "yy": 0.11, "xy": -0.7}}, "r²SCAN+rVV10_polarisation": {"the_crystal's_bound_charge_by_formal_charges": "0.87 e on each face of the cell (38 μC/cm²), positive on the bottom", "opposite_charge_of_the_moved_ions_e": 1, "cations'_mean_shift_against_the_anions_along_x_y_and_the_normal_A": {"in_the_crystal": [0.0, -0.211, -0.197], "in_the_film's_middle": [0.019, -0.259, -0.238]}, "about_that_shift": "The film's is the crystal's, plus the mean change in each middle cation's offset from the centre of the 8 anions that are its nearest in the unstrained crystal.", "that_shift_in_the_middle_along_the_crystal's_as_percent_of_it": 122}, "levels_eV": {"the_top's_vacuum_over_the_bottom's": {"r²SCAN+rVV10": -1.12, "r²SCAN": -1.13, "PBEsol": -1.01, "LDA": -0.96, "HSE06": -1.24}, "about_the_edges": "Against the vacuum beside each face. The film's own edges are its last filled and first empty levels, wherever in the film they lie. The crystal's edges are those of the bulk, placed by the mean potential at the middle layers' cations, so they leave out surface states and confinement.", "the_film's_own_edges": {"r²SCAN+rVV10": {"top": {"ionisation_energy": 5.77, "electron_affinity": 1.1}, "bottom": {"ionisation_energy": 6.89, "electron_affinity": 2.22}, "gap": 4.67}, "one-shot HSE06": {"top": {"ionisation_energy": 6.53, "electron_affinity": 0.77}, "bottom": {"ionisation_energy": 7.65, "electron_affinity": 1.89}, "gap": 5.76}, "HSE06": {"top": {"ionisation_energy": 6.45, "electron_affinity": 0.89}, "bottom": {"ionisation_energy": 7.69, "electron_affinity": 2.13}, "gap": 5.55}}, "the_crystal's_edges": {"r²SCAN+rVV10": {"top": {"ionisation_energy": 5.67, "electron_affinity": 1.17}, "bottom": {"ionisation_energy": 6.8, "electron_affinity": 2.3}, "gap": 4.5}, "one-shot HSE06": {"top": {"ionisation_energy": 6.42, "electron_affinity": 0.7}, "bottom": {"ionisation_energy": 7.55, "electron_affinity": 1.83}, "gap": 5.72}, "HSE06": {"top": {"ionisation_energy": 6.36, "electron_affinity": 0.72}, "bottom": {"ionisation_energy": 7.59, "electron_affinity": 1.96}, "gap": 5.63}}, "change_in_the_crystal's_ionisation_energy_from_the_bare_film_as_the_faces'_mean": {"r²SCAN+rVV10": -0.15, "one-shot HSE06": -0.15, "HSE06": -0.11, "methods_agree_on_the_sign": "yes"}}, "r²SCAN+rVV10_structure": {"about": "Coordinations are Hoppe's effective ones, with their weighted bond lengths. An anion's charge is Bader's, with its hydrogens'. A face's anions are those down to 1.2 Å under its outer layer of cations.", "space_group_within_0.05_A": "P1", "its_cut_leaves_two_like_faces": false, "the_crystal": {"coordination": 6.8, "bond_A": 2.139, "bader_charge_e": 2.67, "anions": ["4 O on 3 cations at 2.11 Å, -1.33 e", "4 O on 4 cations at 2.18 Å, -1.34 e"]}, "layers_of_cations_from_the_top": {"coordination": [6.5, 6.9, 7.2, 6.1], "bond_A": [2.14, 2.143, 2.162, 2.1], "bader_charge_e": [2.67, 2.68, 2.68, 2.67]}, "spacings_between_them_A": [1.788, 1.88, 1.683], "their_changes_from_the_crystal's_percent": [-1.7, 3.4, -7.4], "each_face's_anions_and_any_foreign_ones_inside": {"top": ["3 O on 3 cations at 2.12 Å, -1.32 e", "1 OH on 1 cation at 2.20 Å, -0.70 e", "2 OH on 2 cations at 2.21 Å, -0.71 e", "2 OH2 on 1 cation at 2.35 Å, -0.00 e"], "bottom": ["2 O on 3 cations at 2.09 Å, -1.32 e", "2 OH on 1 cation at 2.00 Å, -0.67 e", "2 OH on 2 cations at 2.20 Å, -0.69 e", "1 OH on 3 cations at 2.25 Å, -0.68 e"]}, "cell_A": [[5.039, 0.0, 0.0], [0.0, 7.304, 0.0], [0.0, 0.0, 24.5]], "fractional_positions": {"H": "0.8785 0.3298 0.7149; 0.8321 0.7982 0.7091; 0.7828 0.5881 0.6943; 0.3941 0.1315 0.6931; 0.2601 0.3201 0.6860; 0.1110 0.0130 0.6427; 0.1013 0.5733 0.6394; 0.6521 0.7977 0.3548; 0.8089 0.4194 0.3497; 0.7651 0.1063 0.3399; 0.3072 0.7192 0.2923; 0.2761 0.0915 0.2851", "O": "0.7023 0.7143 0.6943; 0.4376 0.2600 0.6915; 0.9395 0.3886 0.6820; 0.9203 0.0134 0.6484; 0.0846 0.6515 0.6077; 0.4719 0.0310 0.6074; 0.5683 0.5195 0.6058; 0.0698 0.2761 0.5733; 0.9195 0.8872 0.5360; 0.4442 0.7740 0.5354; 0.5395 0.2813 0.5309; 0.9479 0.5278 0.4902; 0.0631 0.1617 0.4656; 0.4702 0.5457 0.4618; 0.5266 0.0244 0.4614; 0.0659 0.8006 0.4204; 0.3981 0.2985 0.3901; 0.5382 0.7952 0.3863; 0.8546 0.4807 0.3833; 0.8656 0.1234 0.3730; 0.3319 0.0029 0.3117; 0.2847 0.5986 0.3081", "Hf": "0.7239 0.2618 0.6136; 0.2748 0.5058 0.5400; 0.7359 0.7653 0.4672; 0.2501 0.0366 0.3924", "Zr": "0.7073 0.7902 0.6030; 0.2661 0.0455 0.5306; 0.7185 0.2949 0.4499; 0.2546 0.5611 0.3873"}}, "notes_on_the_results": {"doubts": ["The bare film that its change counts from is only metastable, 0.17 J/m² over one that has left the phase, in r²SCAN+rVV10."]}, "run_times": ["a crystal's r²SCAN+rVV10 relaxation in VASP, with steps from PET-MAD, 5 runs (12 to 24 atoms): 246 to 776 s each on 16 vCPUs (AMD EPYC, Intel Xeon).", "a search of the faces with the learned potential PET-MAD, 5 runs (24 to 42 atoms): 111 to 1,003 s each on 16 vCPUs (AMD EPYC, Intel Xeon).", "a film's r²SCAN+rVV10 relaxation in VASP, with steps from PET-MAD, 6 runs (42 atoms): 314 to 543 s each on 16 vCPUs (AMD EPYC, Intel Xeon).", "relaxations with the learned potential PET-MAD, 5 runs (24 to 42 atoms): 27 to 47 s each on 8 vCPUs (AMD EPYC, Intel Xeon).", "a film's single points in VASP, in r²SCAN+rVV10, r²SCAN, PBEsol and the LDA, with Bader's charges by critic2 (42 atoms): 364 s on 16 vCPUs (AMD EPYC).", "a film's one-shot HSE06 single point in VASP, after one in r²SCAN+rVV10, 2 runs (24 to 42 atoms): 172 to 354 s each on 16 vCPUs (Intel Xeon).", "a film's HSE06 single point in VASP, after one in r²SCAN+rVV10 (42 atoms): 2,390 s on 32 vCPUs (AMD EPYC).", "a crystal's single points in VASP, in r²SCAN+rVV10, r²SCAN, PBEsol and the LDA, with Bader's charges by critic2 (12 atoms): 143 s on 8 vCPUs (Intel Xeon).", "a crystal's one-shot HSE06 single point in VASP, after one in r²SCAN+rVV10, 3 runs (12 atoms): 174 to 288 s each on 8 vCPUs (AMD EPYC).", "a crystal's HSE06 single point in VASP, after one in r²SCAN+rVV10, 3 runs (12 atoms): 929 to 1,161 s each on 32 vCPUs (AMD EPYC).", "a crystal's single points in VASP, in r²SCAN+rVV10, r²SCAN, PBEsol and the LDA, with Bader's charges by critic2, 2 runs (12 atoms): 169 to 322 s each on 16 vCPUs (AMD EPYC).", "a film's r²SCAN+rVV10 relaxation in VASP, with steps from PET-MAD, 3 runs (24 atoms): 309 to 448 s each on 8 vCPUs (AMD EPYC, Intel Xeon).", "a film's single points in VASP, in r²SCAN+rVV10, r²SCAN, PBEsol and the LDA, with Bader's charges by critic2 (24 atoms): 334 s on 8 vCPUs (AMD EPYC).", "a film's HSE06 single point in VASP, after one in r²SCAN+rVV10 (24 atoms): 1,622 s on 16 vCPUs (AMD EPYC).", "a molecule's r²SCAN+rVV10 relaxation in VASP, and its single points in the other functionals (3 atoms): 457 s on 16 vCPUs (AMD EPYC)."]}